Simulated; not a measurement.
{"formula": "CaLaRu2Sn2", "space_group": "P4mm", "property": "relaxed structure and formation energy", "method": {"name": "r²SCAN", "program": "dft", "known_error": "On alloys and other crystals with few anions or none in our tests, it missed measured formation enthalpies by 0.05 eV per atom and volumes by 1.5% on average. Its competing phases and elements may have used any of our builds. Put on one zero, their energies agreed within 0.13 meV per atom in nine of ten, but about one magnetic run in fifty ended in another state."}, "notes": ["A learned potential took the relaxation's first steps, and DFT finished it. No distortion of lower symmetry was looked for, except any that an order of spins or orbitals brings, so the crystal may be unstable against one.", "The values with spin–orbit coupling rest on a further run, with no atom moved. All the others leave it out.", "The hull is built from a list of measured and predicted phases of these elements, in the same method. Most of those were relaxed by a learned potential and then loosely by DFT, which in a few left the potential's cell as it was.", "In our tests the cohesive energies of 22 transition metals missed by 0.4 eV per atom on average, and a compound carries its elements' errors in proportion.", "The states at the Fermi level are averaged over about 0.1 eV.", "A label such as Sn1 counts that element's sites, in the structure's order.", "Our list of phases has no other structure of this formula, so none was compared.", "r²SCAN puts grey tin, the reference for Sn, about 0.1 eV per atom too far below white tin, the metal (against the real difference in Mehl et al., arXiv:2010.07168). So a metal's formation energy can be about 0.1 eV too high for each Sn atom, as our fit to measured intermetallics also finds, with a wide scatter. That changes its energy above the hull only where elemental Sn is a competing phase."], "structure": {"cell": {"a": 4.591, "c": 6.981}, "sites": [["Ca", "1a", 0, 0, 0], ["La", "1b", 0.5, 0.5, 0.4089], ["Ru", "2c", 0.5, 0, 0.7049], ["Sn", "1a", 0, 0, 0.5063], ["Sn", "1b", 0.5, 0.5, 0.9047]], "relaxed_in": "r²SCAN", "before_relaxation": {"source": "a calculated one from the Open Quantum Materials Database", "space_group": "P4mm", "cell": {"a": 4.598, "c": 6.967}, "sites": [["Ca", "1a", 0, 0, 0], ["La", "1b", 0.5, 0.5, 0.4054], ["Ru", "2c", 0.5, 0, 0.7007], ["Sn", "1a", 0, 0, 0.4975], ["Sn", "1b", 0.5, 0.5, 0.9049]]}}, "values": {"formation_energy_eV_per_atom": -0.531, "energy_above_hull_meV_per_atom": 47, "cohesive_energy_eV_per_atom": 4.72, "band_gap_eV": 0.0, "states_at_fermi_level_per_eV_per_atom": 0.59, "unenhanced_sommerfeld_coefficient_mJ_per_K2_per_mol_of_atoms": 1.39, "density_g_per_cm3": 6.98, "volume_Å3_per_atom": 24.52, "magnetic_order": "none", "formation_energy_with_spin_orbit_eV_per_atom": -0.531, "band_gap_with_spin_orbit_eV": 0.0, "states_at_fermi_level_with_spin_orbit_per_eV_per_atom": 0.59, "dimensions_of_bonding": 3, "is_polar": true, "nearest_neighbours_Å": {"Ru–Sn": 2.68, "Ca–Ru": 3.08, "La–Ru": 3.09}, "neighbours": {"Ca": "4 Ru at 3.08 Å and 6 Sn (4 at 3.31, 1 at 3.45 and 1 at 3.53 Å)", "La": "4 Ru at 3.09 Å and 6 Sn (4 at 3.32, 1 at 3.46 and 1 at 3.52 Å)", "Ru": "4 Sn (2 at 2.68 and 2 at 2.69 Å), 2 Ca at 3.08 Å, 2 La at 3.09 Å and 4 Ru at 3.25 Å", "Sn1": "4 Ru at 2.68 Å, 4 La at 3.32 Å and 2 Ca at 3.45 and 3.53 Å", "Sn2": "4 Ru at 2.69 Å, 4 Ca at 3.31 Å and 2 La at 3.46 and 3.52 Å"}, "lowest_mixture_of_other_formulas": [{"formula": "Ca3La2Sn4", "space_group": "P2_1/c", "share_of_atoms": 0.5, "formation_energy_eV_per_atom": -0.892, "structure_is_by_analogy": true}, {"formula": "Ru", "share_of_atoms": 0.306}, {"formula": "La2RuSn4", "space_group": "Pnma", "share_of_atoms": 0.194, "formation_energy_eV_per_atom": -0.681, "structure_is_by_analogy": true}], "energy_above_that_mixture_meV_per_atom": 47}, "notes_on_the_results": {"notes": ["The formation energy is relative to fcc Ca, double hcp La, hcp Ru and grey Sn.", "No lower state came from starting with parallel or opposed spins."]}, "run_times": {"relaxation_and_ground_state": ["The learned potential PET-MAD, first guess at the structure, which DFT may not use (6 atoms): 15 s on 4 vCPUs (AMD EPYC).", "r²SCAN single point, 12 runs: from 10 s (6 atoms, 256 k-points, light settings) to 30 s (12 atoms, 108 k-points, spin-polarised, light settings) on 4 vCPUs (AMD EPYC), summing to 3.6 min.", "r²SCAN relaxation (6 atoms, 256 k-points, 6 steps): 33 s on 4 vCPUs (AMD EPYC).", "r²SCAN single point with band energies (6 atoms, 294 k-points, bands at 157 k-points): 19 s on 4 vCPUs (AMD EPYC).", "r²SCAN single point with density of states (6 atoms, 245 k-points, 1,960-point k-mesh for the density of states): 25 s on 4 vCPUs (AMD EPYC).", "r²SCAN+SOC single point with density of states (6 atoms, 245 k-points, 1,960-point k-mesh for the density of states): 29 s on 16 vCPUs (AMD EPYC).", "Together these used 28 vCPU-minutes."]}}